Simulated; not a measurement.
{"material": "amorphous Hf₀.₇Al₀.₃O₁.₈₅ on GaN", "family": "amorphous insulators on GaN and silicon carbide", "design": {"channel": "GaN", "host": "Hf", "guest": "Al", "share": 0.3, "nitrogen": 0}, "what": "one periodic stack of amorphous Hf₀.₇Al₀.₃O₁.₈₅ and GaN(0001), with two interfaces", "formula": "Al12Ga120Hf28H18N120O83", "method": "Quenched from the melt with the learned potential PET-MAD, and partly relaxed in r²SCAN with the channel's inner planes held. The barriers use this stack's line-up, HSE06 edges for the channel, and dielectric-dependent PBE0 edges for the vibrating glass. The channel is two mirrored halves, whose backs are capped with hydrogen and face each other across a gap.", "check_against_measurements": {"summary": "Barriers for holes were compared with 18 photoemission values from three groups, mostly of simple oxides on GaN. A change of insulator within one group's values was 0.63 eV off, against 1.03 eV for predicting no change, but among the metal oxides alone it was hardly better than predicting no change. Barriers for electrons failed the same check (1.6 eV off, no better than no change), and oxynitrides, the interface's own dipole and the other properties are unchecked.", "properties": {"barrier for holes": {"bar": "missed, with an error in a change of 0.63 eV, where 0.5 was allowed and predicting no change gives 1.03", "least_change_taken_as_resolved": "0.65 eV"}}, "failed": {"barrier for electrons": "an error in a change of 1.63 eV, against a bar of 0.50 and 1.60 for predicting no change"}}, "caveats": ["The hybrid's gaps of these glasses can miss those of real films by about 2 eV either way. Silica's is 9.9 eV against a measured 8.9 (Afanas'ev and Stesmans, 2000), and MgO's barriers on GaN are 2.3 eV for holes and 0.1 for electrons, against a measured 1.2 and 2.8 (Supardan and colleagues, 2019)."], "caution": "Some of these results are doubtful; see the notes after them.", "against_photoemission": "This very pair wasn't compared. In the check's HfO₂ on GaN, the barrier for holes is 0.31 eV above the median of 2 series of measurements (whose values span 1.3 eV). This design may miss by another amount.", "quench_ps": 13.8, "barriers_ev": {"electrons": 2.167, "holes": 1.057}, "r2scan_gap_at_one_k_point_ev": 2.14, "largest_force_left_ev_angstrom": 0.083, "structure_from_learned_potential": {"lattice_angstrom": [[9.567, 5.524, 0.0], [-9.567, 5.524, 0.0], [0.0, 0.0, 46.3]], "sites_fractional": [["Ga", 0.9962, 0.5011, 0.6039], ["Ga", 0.1579, 0.8263, 0.6058], ["Ga", 0.9979, 0.997, 0.6033], ["Ga", 0.1653, 0.3274, 0.6046], ["Ga", 0.3237, 0.6592, 0.6068], ["Ga", 0.3267, 0.1575, 0.6074], ["Ga", 0.4976, 0.5035, 0.6058], ["Ga", 0.6651, 0.8344, 0.6059], ["Ga", 0.4919, 0.9973, 0.6058], ["Ga", 0.6609, 0.3365, 0.6071], ["Ga", 0.8291, 0.6669, 0.6079], ["Ga", 0.8269, 0.1663, 0.606], ["N", 0.1639, 0.6635, 0.5909], ["N", 0.3263, 0.9934, 0.592], ["N", 0.1658, 0.1623, 0.591], ["N", 0.3292, 0.498, 0.5917], ["N", 0.4935, 0.8287, 0.5936], ["N", 0.492, 0.3305, 0.5937], ["N", 0.6649, 0.6686, 0.592], ["N", 0.8313, 0.0028, 0.5917], ["N", 0.6599, 0.1675, 0.5926], ["N", 0.8274, 0.5007, 0.5921], ["N", 0.9937, 0.8277, 0.5914], ["N", 0.9969, 0.3304, 0.5929], ["Ga", 0.1671, 0.6667, 0.5495], ["Ga", 0.3323, 0.9992, 0.55], ["Ga", 0.1673, 0.1661, 0.5494], ["Ga", 0.3332, 0.5003, 0.5498], ["Ga", 0.4989, 0.8323, 0.5505], ["Ga", 0.4987, 0.3326, 0.5507], ["Ga", 0.6672, 0.6672, 0.5501], ["Ga", 0.833, 0.0006, 0.5496], ["Ga", 0.6658, 0.1672, 0.5502], ["Ga", 0.8321, 0.5006, 0.5501], ["Ga", 0.999, 0.8316, 0.5497], ["Ga", 0.9996, 0.3326, 0.55], ["N", 0.0, 0.5, 0.5361], ["N", 0.1667, 0.8333, 0.5361], ["N", 0.0, 0.0, 0.5361], ["N", 0.1667, 0.3333, 0.5361], ["N", 0.3333, 0.6667, 0.5361], ["N", 0.3333, 0.1667, 0.5361], ["N", 0.5, 0.5, 0.5361], ["N", 0.6667, 0.8333, 0.5361], ["N", 0.5, 0.0, 0.5361], ["N", 0.6667, 0.3333, 0.5361], ["N", 0.8333, 0.6667, 0.5361], ["N", 0.8333, 0.1667, 0.5361], ["Ga", 0.0, 0.5, 0.4938], ["Ga", 0.1667, 0.8333, 0.4938], ["Ga", 0.0, 0.0, 0.4938], ["Ga", 0.1667, 0.3333, 0.4938], ["Ga", 0.3333, 0.6667, 0.4938], ["Ga", 0.3333, 0.1667, 0.4938], ["Ga", 0.5, 0.5, 0.4938], ["Ga", 0.6667, 0.8333, 0.4938], ["Ga", 0.5, 0.0, 0.4938], ["Ga", 0.6667, 0.3333, 0.4938], ["Ga", 0.8333, 0.6667, 0.4938], ["Ga", 0.8333, 0.1667, 0.4938], ["N", 0.1667, 0.6667, 0.48], ["N", 0.3333, 1.0, 0.48], ["N", 0.1667, 0.1667, 0.48], ["N", 0.3333, 0.5, 0.48], ["N", 0.5, 0.8333, 0.48], ["N", 0.5, 0.3333, 0.48], ["N", 0.6667, 0.6667, 0.48], ["N", 0.8333, 1.0, 0.48], ["N", 0.6667, 0.1667, 0.48], ["N", 0.8333, 0.5, 0.48], ["N", 0.0, 0.8333, 0.48], ["N", 1.0, 0.3333, 0.48], ["Ga", 0.1667, 0.6667, 0.4377], ["Ga", 0.3333, 1.0, 0.4377], ["Ga", 0.1667, 0.1667, 0.4377], ["Ga", 0.3333, 0.5, 0.4377], ["Ga", 0.5, 0.8333, 0.4377], ["Ga", 0.5, 0.3333, 0.4377], ["Ga", 0.6667, 0.6667, 0.4377], ["Ga", 0.8333, 1.0, 0.4377], ["Ga", 0.6667, 0.1667, 0.4377], ["Ga", 0.8333, 0.5, 0.4377], ["Ga", 0.0, 0.8333, 0.4377], ["Ga", 1.0, 0.3333, 0.4377], ["N", 0.0, 0.5, 0.4239], ["N", 0.1667, 0.8333, 0.4239], ["N", 0.0, 0.0, 0.4239], ["N", 0.1667, 0.3333, 0.4239], ["N", 0.3333, 0.6667, 0.4239], ["N", 0.3333, 0.1667, 0.4239], ["N", 0.5, 0.5, 0.4239], ["N", 0.6667, 0.8333, 0.4239], ["N", 0.5, 0.0, 0.4239], ["N", 0.6667, 0.3333, 0.4239], ["N", 0.8333, 0.6667, 0.4239], ["N", 0.8333, 0.1667, 0.4239], ["Ga", 0.0, 0.5, 0.3816], ["Ga", 0.1667, 0.8333, 0.3816], ["Ga", 0.0, 0.0, 0.3816], ["Ga", 0.1667, 0.3333, 0.3816], ["Ga", 0.3333, 0.6667, 0.3816], ["Ga", 0.3333, 0.1667, 0.3816], ["Ga", 0.5, 0.5, 0.3816], ["Ga", 0.6667, 0.8333, 0.3816], ["Ga", 0.5, 0.0, 0.3816], ["Ga", 0.6667, 0.3333, 0.3816], ["Ga", 0.8333, 0.6667, 0.3816], ["Ga", 0.8333, 0.1667, 0.3816], ["N", 0.1667, 0.6667, 0.3678], ["N", 0.3333, 1.0, 0.3678], ["N", 0.1667, 0.1667, 0.3678], ["N", 0.3333, 0.5, 0.3678], ["N", 0.5, 0.8333, 0.3678], ["N", 0.5, 0.3333, 0.3678], ["N", 0.6667, 0.6667, 0.3678], ["N", 0.8333, 1.0, 0.3678], ["N", 0.6667, 0.1667, 0.3678], ["N", 0.8333, 0.5, 0.3678], ["N", 0.0, 0.8333, 0.3678], ["N", 1.0, 0.3333, 0.3678], ["H", 0.3333, 1.0, 0.3458], ["H", 0.1667, 0.1667, 0.3458], ["H", 0.3333, 0.5, 0.3458], ["H", 0.5, 0.8333, 0.3458], ["H", 0.6667, 0.6667, 0.3458], ["H", 0.6667, 0.1667, 0.3458], ["H", 0.8333, 0.5, 0.3458], ["H", 0.0, 0.8333, 0.3458], ["H", 1.0, 0.3333, 0.3458], ["Ga", 0.0014, 0.4995, 0.9983], ["Ga", 0.1696, 0.8326, 0.9981], ["Ga", 0.9974, 0.9932, 0.0026], ["Ga", 0.1696, 0.3323, 0.0022], ["Ga", 0.3357, 0.6684, 0.0002], ["Ga", 0.3344, 0.1667, 0.0039], ["Ga", 0.5016, 0.4983, 0.0035], ["Ga", 0.6649, 0.8293, 0.0016], ["Ga", 0.503, 0.0007, 0.0006], ["Ga", 0.6661, 0.3341, 0.9996], ["Ga", 0.8313, 0.6634, 0.9988], ["Ga", 0.8384, 0.1662, 0.9963], ["N", 0.1686, 0.6664, 0.013], ["N", 0.3346, 0.9966, 0.0143], ["N", 0.1638, 0.1628, 0.0151], ["N", 0.3339, 0.5009, 0.0144], ["N", 0.5003, 0.8339, 0.0143], ["N", 0.5022, 0.3334, 0.0161], ["N", 0.6687, 0.6658, 0.015], ["N", 0.8313, 0.9992, 0.0139], ["N", 0.6726, 0.1682, 0.0119], ["N", 0.8343, 0.4997, 0.0129], ["N", 0.0003, 0.8271, 0.0132], ["N", 0.0006, 0.3319, 0.013], ["Ga", 0.1666, 0.6666, 0.0554], ["Ga", 0.3332, 0.9983, 0.0562], ["Ga", 0.1661, 0.1662, 0.057], ["Ga", 0.3332, 0.5005, 0.0567], ["Ga", 0.4999, 0.8334, 0.0564], ["Ga", 0.5012, 0.3335, 0.0573], ["Ga", 0.668, 0.6671, 0.0567], ["Ga", 0.8329, 0.001, 0.056], ["Ga", 0.6684, 0.1673, 0.0552], ["Ga", 0.8337, 0.5002, 0.0554], ["Ga", 0.0002, 0.8316, 0.0558], ["Ga", 0.999, 0.333, 0.0554], ["N", 0.0, 0.5, 0.0699], ["N", 0.1667, 0.8333, 0.0699], ["N", 0.0, 0.0, 0.0699], ["N", 0.1667, 0.3333, 0.0699], ["N", 0.3333, 0.6667, 0.0699], ["N", 0.3333, 0.1667, 0.0699], ["N", 0.5, 0.5, 0.0699], ["N", 0.6667, 0.8333, 0.0699], ["N", 0.5, 0.0, 0.0699], ["N", 0.6667, 0.3333, 0.0699], ["N", 0.8333, 0.6667, 0.0699], ["N", 0.8333, 0.1667, 0.0699], ["Ga", 0.0, 0.5, 0.1122], ["Ga", 0.1667, 0.8333, 0.1122], ["Ga", 0.0, 0.0, 0.1122], ["Ga", 0.1667, 0.3333, 0.1122], ["Ga", 0.3333, 0.6667, 0.1122], ["Ga", 0.3333, 0.1667, 0.1122], ["Ga", 0.5, 0.5, 0.1122], ["Ga", 0.6667, 0.8333, 0.1122], ["Ga", 0.5, 0.0, 0.1122], ["Ga", 0.6667, 0.3333, 0.1122], ["Ga", 0.8333, 0.6667, 0.1122], ["Ga", 0.8333, 0.1667, 0.1122], ["N", 0.1667, 0.6667, 0.126], ["N", 0.3333, 1.0, 0.126], ["N", 0.1667, 0.1667, 0.126], ["N", 0.3333, 0.5, 0.126], ["N", 0.5, 0.8333, 0.126], ["N", 0.5, 0.3333, 0.126], ["N", 0.6667, 0.6667, 0.126], ["N", 0.8333, 1.0, 0.126], ["N", 0.6667, 0.1667, 0.126], ["N", 0.8333, 0.5, 0.126], ["N", 0.0, 0.8333, 0.126], ["N", 1.0, 0.3333, 0.126], ["Ga", 0.1667, 0.6667, 0.1683], ["Ga", 0.3333, 1.0, 0.1683], ["Ga", 0.1667, 0.1667, 0.1683], ["Ga", 0.3333, 0.5, 0.1683], ["Ga", 0.5, 0.8333, 0.1683], ["Ga", 0.5, 0.3333, 0.1683], ["Ga", 0.6667, 0.6667, 0.1683], ["Ga", 0.8333, 1.0, 0.1683], ["Ga", 0.6667, 0.1667, 0.1683], ["Ga", 0.8333, 0.5, 0.1683], ["Ga", 0.0, 0.8333, 0.1683], ["Ga", 1.0, 0.3333, 0.1683], ["N", 0.0, 0.5, 0.1821], ["N", 0.1667, 0.8333, 0.1821], ["N", 0.0, 0.0, 0.1821], ["N", 0.1667, 0.3333, 0.1821], ["N", 0.3333, 0.6667, 0.1821], ["N", 0.3333, 0.1667, 0.1821], ["N", 0.5, 0.5, 0.1821], ["N", 0.6667, 0.8333, 0.1821], ["N", 0.5, 0.0, 0.1821], ["N", 0.6667, 0.3333, 0.1821], ["N", 0.8333, 0.6667, 0.1821], ["N", 0.8333, 0.1667, 0.1821], ["Ga", 0.0, 0.5, 0.2244], ["Ga", 0.1667, 0.8333, 0.2244], ["Ga", 0.0, 0.0, 0.2244], ["Ga", 0.1667, 0.3333, 0.2244], ["Ga", 0.3333, 0.6667, 0.2244], ["Ga", 0.3333, 0.1667, 0.2244], ["Ga", 0.5, 0.5, 0.2244], ["Ga", 0.6667, 0.8333, 0.2244], ["Ga", 0.5, 0.0, 0.2244], ["Ga", 0.6667, 0.3333, 0.2244], ["Ga", 0.8333, 0.6667, 0.2244], ["Ga", 0.8333, 0.1667, 0.2244], ["N", 0.1667, 0.6667, 0.2382], ["N", 0.3333, 1.0, 0.2382], ["N", 0.1667, 0.1667, 0.2382], ["N", 0.3333, 0.5, 0.2382], ["N", 0.5, 0.8333, 0.2382], ["N", 0.5, 0.3333, 0.2382], ["N", 0.6667, 0.6667, 0.2382], ["N", 0.8333, 1.0, 0.2382], ["N", 0.6667, 0.1667, 0.2382], ["N", 0.8333, 0.5, 0.2382], ["N", 0.0, 0.8333, 0.2382], ["N", 1.0, 0.3333, 0.2382], ["H", 0.3333, 1.0, 0.2602], ["H", 0.1667, 0.1667, 0.2602], ["H", 0.3333, 0.5, 0.2602], ["H", 0.5, 0.8333, 0.2602], ["H", 0.6667, 0.6667, 0.2602], ["H", 0.6667, 0.1667, 0.2602], ["H", 0.8333, 0.5, 0.2602], ["H", 0.0, 0.8333, 0.2602], ["H", 1.0, 0.3333, 0.2602], ["O", 0.9507, 0.0779, 0.6882], ["Hf", 0.8332, 0.3565, 0.6683], ["O", 0.8183, 0.3791, 0.7679], ["O", 0.814, 0.1311, 0.873], ["O", 0.2551, 0.0988, 0.7017], ["O", 0.0253, 0.4406, 0.692], ["O", 0.9886, 0.8644, 0.9103], ["O", 0.985, 0.5009, 0.6436], ["O", 0.3045, 0.1087, 0.6466], ["O", 0.0057, 0.1223, 0.9124], ["O", 0.1104, 0.6738, 0.7193], ["O", 0.4235, 0.6777, 0.9051], ["O", 0.9755, 0.8528, 0.6988], ["Hf", 0.4437, 0.1296, 0.9379], ["O", 0.5987, 0.8229, 0.859], ["Hf", 0.8202, 0.8368, 0.9352], ["O", 0.2667, 0.2485, 0.8754], ["Hf", 0.6052, 0.0946, 0.7276], ["Hf", 0.1635, 0.2973, 0.8421], ["O", 0.9253, 0.88, 0.7668], ["O", 0.5407, 0.2957, 0.912], ["O", 0.0649, 0.4099, 0.8589], ["O", 0.8917, 0.3207, 0.9087], ["O", 0.1354, 0.7823, 0.6439], ["Hf", 0.1519, 0.1382, 0.6714], ["Hf", 0.5537, 0.6258, 0.876], ["Hf", 0.6447, 0.5158, 0.6761], ["O", 0.5108, 0.0011, 0.9591], ["O", 0.0085, 0.9874, 0.6427], ["O", 0.3452, 0.5235, 0.8552], ["O", 0.3954, 0.5493, 0.7936], ["Al", 0.038, 0.1619, 0.9494], ["Al", 0.8782, 0.3169, 0.8691], ["O", 0.4585, 0.1625, 0.862], ["O", 0.5793, 0.2979, 0.8109], ["Al", 0.6511, 0.0068, 0.6595], ["O", 0.0316, 0.3913, 0.748], ["O", 0.8003, 0.2462, 0.7098], ["Hf", 0.5447, 0.767, 0.715], ["O", 0.505, 0.5405, 0.6449], ["Al", 0.0227, 0.4735, 0.9253], ["O", 0.79, 0.1719, 0.6467], ["Hf", 0.1524, 0.6596, 0.6709], ["O", 0.8829, 0.1696, 0.9564], ["Al", 0.2818, 0.8307, 0.726], ["O", 0.5404, 0.2203, 0.7494], ["O", 0.3965, 0.9189, 0.9073], ["Hf", 0.1124, 0.051, 0.8843], ["Hf", 0.7289, 0.0176, 0.8362], ["O", 0.0051, 0.5085, 0.9598], ["Hf", 0.5192, 0.8489, 0.9343], ["O", 0.7166, 0.9519, 0.9173], ["Hf", 0.4131, 0.2686, 0.7225], ["O", 0.3681, 0.6162, 0.7014], ["O", 0.5535, 0.0334, 0.8381], ["Hf", 0.9976, 0.2473, 0.7147], ["O", 0.6336, 0.4956, 0.7786], ["O", 0.6936, 0.8859, 0.6448], ["O", 0.4952, 0.4963, 0.9633], ["O", 0.984, 0.9908, 0.9625], ["Al", 0.6486, 0.3402, 0.776], ["O", 0.5093, 0.1468, 0.6962], ["O", 0.1847, 0.3196, 0.9613], ["O", 0.1935, 0.3081, 0.6435], ["Hf", 0.3285, 0.4711, 0.6704], ["Hf", 0.3798, 0.9543, 0.8645], ["O", 0.9462, 0.1287, 0.7504], ["Al", 0.4449, 0.2963, 0.881], ["O", 0.6525, 0.7443, 0.7484], ["O", 0.8684, 0.63, 0.7446], ["O", 0.3674, 0.674, 0.9597], ["O", 0.1833, 0.9137, 0.8696], ["O", 0.0981, 0.6373, 0.9031], ["Hf", 0.7897, 0.9441, 0.7703], ["O", 0.3128, 0.3057, 0.8145], ["O", 0.604, 0.6449, 0.8307], ["Hf", 0.2291, 0.5892, 0.877], ["O", 0.3169, 0.3162, 0.7525], ["Hf", 0.0223, 0.8315, 0.7383], ["O", 0.4337, 0.3674, 0.6828], ["O", 0.5965, 0.4768, 0.7212], ["O", 0.1048, 0.33, 0.8003], ["O", 0.1877, 0.3102, 0.698], ["Hf", 0.5178, 0.4483, 0.8161], ["Al", 0.6293, 0.227, 0.8393], ["Hf", 0.93, 0.4872, 0.7295], ["O", 0.8037, 0.6814, 0.6476], ["O", 0.8102, 0.4909, 0.6942], ["O", 0.641, 0.3379, 0.9604], ["O", 0.6756, 0.3741, 0.6471], ["Al", 0.6929, 0.6025, 0.7477], ["O", 0.321, 0.7529, 0.8475], ["Al", 0.2662, 0.3751, 0.7823], ["O", 0.6537, 0.8171, 0.9617], ["Hf", 0.4694, 0.7141, 0.8212], ["O", 0.668, 0.7104, 0.6912], ["O", 0.873, 0.0602, 0.805], ["Hf", 0.1539, 0.8374, 0.9175], ["Hf", 0.6252, 0.4828, 0.9358], ["O", 0.3477, 0.1737, 0.9654], ["O", 0.6987, 0.6711, 0.9081], ["O", 0.7903, 0.2242, 0.8205], ["Hf", 0.8484, 0.8617, 0.6703], ["O", 0.3004, 0.862, 0.6881], ["O", 0.1708, 0.4583, 0.914], ["Hf", 0.3357, 0.4978, 0.9377], ["O", 0.455, 0.8745, 0.736], ["O", 0.2816, 0.6151, 0.647], ["Al", 0.3773, 0.0335, 0.6715], ["O", 0.1803, 0.8395, 0.9584], ["O", 0.2631, 0.0593, 0.9153], ["Al", 0.8465, 0.1365, 0.9117], ["O", 0.5466, 0.4445, 0.8598], ["O", 0.7134, 0.0887, 0.762], ["O", 0.4511, 0.4595, 0.9097], ["O", 0.218, 0.9082, 0.7489], ["O", 0.6165, 0.8699, 0.8003], ["O", 0.7978, 0.664, 0.9583], ["O", 0.7492, 0.354, 0.8626], ["Hf", 0.904, 0.2517, 0.7818], ["O", 0.4965, 0.0019, 0.6465], ["O", 0.0335, 0.1, 0.8511], ["O", 0.6403, 0.9634, 0.6965]]}, "structure_after_r2scan": {"lattice_angstrom": [[9.567, 5.524, 0.0], [-9.567, 5.524, 0.0], [0.0, 0.0, 46.3]], "sites_fractional": [["Ga", 0.9979, 0.5031, 0.604], ["Ga", 0.16, 0.828, 0.6058], ["Ga", 0.9996, 0.9988, 0.6034], ["Ga", 0.1671, 0.3294, 0.6046], ["Ga", 0.3252, 0.6609, 0.6066], ["Ga", 0.3284, 0.1594, 0.6074], ["Ga", 0.4991, 0.5051, 0.6057], ["Ga", 0.6663, 0.836, 0.6059], ["Ga", 0.4937, 0.9995, 0.606], ["Ga", 0.6628, 0.3385, 0.6071], ["Ga", 0.8307, 0.669, 0.6079], ["Ga", 0.8287, 0.1683, 0.606], ["N", 0.1653, 0.6651, 0.5909], ["N", 0.3282, 0.9953, 0.592], ["N", 0.1673, 0.164, 0.5911], ["N", 0.3308, 0.4996, 0.5917], ["N", 0.495, 0.8308, 0.5936], ["N", 0.4938, 0.3323, 0.5937], ["N", 0.6665, 0.6705, 0.592], ["N", 0.8329, 0.0045, 0.5917], ["N", 0.6617, 0.1693, 0.5926], ["N", 0.8292, 0.5026, 0.5921], ["N", 0.9956, 0.8296, 0.5915], ["N", 0.9985, 0.3323, 0.5929], ["Ga", 0.1672, 0.6669, 0.5495], ["Ga", 0.3325, 0.9993, 0.5501], ["Ga", 0.1675, 0.1663, 0.5495], ["Ga", 0.3334, 0.5005, 0.5499], ["Ga", 0.499, 0.8326, 0.5506], ["Ga", 0.4989, 0.3328, 0.5508], ["Ga", 0.6674, 0.6674, 0.5501], ["Ga", 0.8332, 0.0008, 0.5498], ["Ga", 0.6658, 0.1674, 0.5503], ["Ga", 0.8322, 0.5009, 0.5502], ["Ga", 0.9991, 0.8317, 0.5499], ["Ga", 0.9998, 0.3329, 0.5502], ["N", 0.0, 0.5, 0.5361], ["N", 0.1667, 0.8333, 0.5361], ["N", 0.0, 0.0, 0.5361], ["N", 0.1667, 0.3333, 0.5361], ["N", 0.3333, 0.6667, 0.5361], ["N", 0.3333, 0.1667, 0.5361], ["N", 0.5, 0.5, 0.5361], ["N", 0.6667, 0.8333, 0.5361], ["N", 0.5, 0.0, 0.5361], ["N", 0.6667, 0.3333, 0.5361], ["N", 0.8333, 0.6667, 0.5361], ["N", 0.8333, 0.1667, 0.5361], ["Ga", 0.0, 0.5, 0.4938], ["Ga", 0.1667, 0.8333, 0.4938], ["Ga", 0.0, 0.0, 0.4938], ["Ga", 0.1667, 0.3333, 0.4938], ["Ga", 0.3333, 0.6667, 0.4938], ["Ga", 0.3333, 0.1667, 0.4938], ["Ga", 0.5, 0.5, 0.4938], ["Ga", 0.6667, 0.8333, 0.4938], ["Ga", 0.5, 0.0, 0.4938], ["Ga", 0.6667, 0.3333, 0.4938], ["Ga", 0.8333, 0.6667, 0.4938], ["Ga", 0.8333, 0.1667, 0.4938], ["N", 0.1667, 0.6667, 0.48], ["N", 0.3333, 1.0, 0.48], ["N", 0.1667, 0.1667, 0.48], ["N", 0.3333, 0.5, 0.48], ["N", 0.5, 0.8333, 0.48], ["N", 0.5, 0.3333, 0.48], ["N", 0.6667, 0.6667, 0.48], ["N", 0.8333, 1.0, 0.48], ["N", 0.6667, 0.1667, 0.48], ["N", 0.8333, 0.5, 0.48], ["N", 0.0, 0.8333, 0.48], ["N", 1.0, 0.3333, 0.48], ["Ga", 0.1667, 0.6667, 0.4377], ["Ga", 0.3333, 1.0, 0.4377], ["Ga", 0.1667, 0.1667, 0.4377], ["Ga", 0.3333, 0.5, 0.4377], ["Ga", 0.5, 0.8333, 0.4377], ["Ga", 0.5, 0.3333, 0.4377], ["Ga", 0.6667, 0.6667, 0.4377], ["Ga", 0.8333, 1.0, 0.4377], ["Ga", 0.6667, 0.1667, 0.4377], ["Ga", 0.8333, 0.5, 0.4377], ["Ga", 0.0, 0.8333, 0.4377], ["Ga", 1.0, 0.3333, 0.4377], ["N", 0.0, 0.5, 0.4239], ["N", 0.1667, 0.8333, 0.4239], ["N", 0.0, 0.0, 0.4239], ["N", 0.1667, 0.3333, 0.4239], ["N", 0.3333, 0.6667, 0.4239], ["N", 0.3333, 0.1667, 0.4239], ["N", 0.5, 0.5, 0.4239], ["N", 0.6667, 0.8333, 0.4239], ["N", 0.5, 0.0, 0.4239], ["N", 0.6667, 0.3333, 0.4239], ["N", 0.8333, 0.6667, 0.4239], ["N", 0.8333, 0.1667, 0.4239], ["Ga", 0.0, 0.5, 0.3816], ["Ga", 0.1667, 0.8333, 0.3816], ["Ga", 0.0, 0.0, 0.3816], ["Ga", 0.1667, 0.3333, 0.3816], ["Ga", 0.3333, 0.6667, 0.3816], ["Ga", 0.3333, 0.1667, 0.3816], ["Ga", 0.5, 0.5, 0.3816], ["Ga", 0.6667, 0.8333, 0.3816], ["Ga", 0.5, 0.0, 0.3816], ["Ga", 0.6667, 0.3333, 0.3816], ["Ga", 0.8333, 0.6667, 0.3816], ["Ga", 0.8333, 0.1667, 0.3816], ["N", 0.1667, 0.6667, 0.3678], ["N", 0.3333, 1.0, 0.3678], ["N", 0.1667, 0.1667, 0.3678], ["N", 0.3333, 0.5, 0.3678], ["N", 0.5, 0.8333, 0.3678], ["N", 0.5, 0.3333, 0.3678], ["N", 0.6667, 0.6667, 0.3678], ["N", 0.8333, 1.0, 0.3678], ["N", 0.6667, 0.1667, 0.3678], ["N", 0.8333, 0.5, 0.3678], ["N", 0.0, 0.8333, 0.3678], ["N", 1.0, 0.3333, 0.3678], ["H", 0.3333, 1.0, 0.3458], ["H", 0.1667, 0.1667, 0.3458], ["H", 0.3333, 0.5, 0.3458], ["H", 0.5, 0.8333, 0.3458], ["H", 0.6667, 0.6667, 0.3458], ["H", 0.6667, 0.1667, 0.3458], ["H", 0.8333, 0.5, 0.3458], ["H", 0.0, 0.8333, 0.3458], ["H", 1.0, 0.3333, 0.3458], ["Ga", 0.0032, 0.5008, 0.9981], ["Ga", 0.1714, 0.8341, 0.9979], ["Ga", 0.9993, 0.9946, 0.0024], ["Ga", 0.1715, 0.334, 0.002], ["Ga", 0.3375, 0.6699, 1.0], ["Ga", 0.3362, 0.1679, 0.0036], ["Ga", 0.5033, 0.4995, 0.0033], ["Ga", 0.6665, 0.8306, 0.0014], ["Ga", 0.5046, 0.0021, 0.0004], ["Ga", 0.6679, 0.3355, 0.9994], ["Ga", 0.833, 0.6649, 0.9987], ["Ga", 0.8404, 0.1677, 0.9963], ["N", 0.1703, 0.6678, 0.0129], ["N", 0.3363, 0.9979, 0.0142], ["N", 0.1657, 0.1644, 0.015], ["N", 0.3357, 0.5024, 0.0143], ["N", 0.5021, 0.8353, 0.0142], ["N", 0.5038, 0.3347, 0.016], ["N", 0.6702, 0.667, 0.0149], ["N", 0.833, 0.0002, 0.0139], ["N", 0.6743, 0.1694, 0.012], ["N", 0.8363, 0.5012, 0.0129], ["N", 0.0021, 0.8286, 0.0131], ["N", 0.0025, 0.3334, 0.013], ["Ga", 0.1668, 0.6668, 0.0552], ["Ga", 0.3333, 0.9984, 0.0561], ["Ga", 0.1663, 0.1664, 0.0569], ["Ga", 0.3334, 0.5007, 0.0565], ["Ga", 0.5, 0.8336, 0.0562], ["Ga", 0.5013, 0.3337, 0.0571], ["Ga", 0.6681, 0.6672, 0.0566], ["Ga", 0.8329, 0.001, 0.0559], ["Ga", 0.6686, 0.1674, 0.0551], ["Ga", 0.8338, 0.5004, 0.0553], ["Ga", 0.0003, 0.8317, 0.0557], ["Ga", 0.9992, 0.3332, 0.0554], ["N", 0.0, 0.5, 0.0699], ["N", 0.1667, 0.8333, 0.0699], ["N", 0.0, 0.0, 0.0699], ["N", 0.1667, 0.3333, 0.0699], ["N", 0.3333, 0.6667, 0.0699], ["N", 0.3333, 0.1667, 0.0699], ["N", 0.5, 0.5, 0.0699], ["N", 0.6667, 0.8333, 0.0699], ["N", 0.5, 0.0, 0.0699], ["N", 0.6667, 0.3333, 0.0699], ["N", 0.8333, 0.6667, 0.0699], ["N", 0.8333, 0.1667, 0.0699], ["Ga", 0.0, 0.5, 0.1122], ["Ga", 0.1667, 0.8333, 0.1122], ["Ga", 0.0, 0.0, 0.1122], ["Ga", 0.1667, 0.3333, 0.1122], ["Ga", 0.3333, 0.6667, 0.1122], ["Ga", 0.3333, 0.1667, 0.1122], ["Ga", 0.5, 0.5, 0.1122], ["Ga", 0.6667, 0.8333, 0.1122], ["Ga", 0.5, 0.0, 0.1122], ["Ga", 0.6667, 0.3333, 0.1122], ["Ga", 0.8333, 0.6667, 0.1122], ["Ga", 0.8333, 0.1667, 0.1122], ["N", 0.1667, 0.6667, 0.126], ["N", 0.3333, 1.0, 0.126], ["N", 0.1667, 0.1667, 0.126], ["N", 0.3333, 0.5, 0.126], ["N", 0.5, 0.8333, 0.126], ["N", 0.5, 0.3333, 0.126], ["N", 0.6667, 0.6667, 0.126], ["N", 0.8333, 1.0, 0.126], ["N", 0.6667, 0.1667, 0.126], ["N", 0.8333, 0.5, 0.126], ["N", 0.0, 0.8333, 0.126], ["N", 1.0, 0.3333, 0.126], ["Ga", 0.1667, 0.6667, 0.1683], ["Ga", 0.3333, 1.0, 0.1683], ["Ga", 0.1667, 0.1667, 0.1683], ["Ga", 0.3333, 0.5, 0.1683], ["Ga", 0.5, 0.8333, 0.1683], ["Ga", 0.5, 0.3333, 0.1683], ["Ga", 0.6667, 0.6667, 0.1683], ["Ga", 0.8333, 1.0, 0.1683], ["Ga", 0.6667, 0.1667, 0.1683], ["Ga", 0.8333, 0.5, 0.1683], ["Ga", 0.0, 0.8333, 0.1683], ["Ga", 1.0, 0.3333, 0.1683], ["N", 0.0, 0.5, 0.1821], ["N", 0.1667, 0.8333, 0.1821], ["N", 0.0, 0.0, 0.1821], ["N", 0.1667, 0.3333, 0.1821], ["N", 0.3333, 0.6667, 0.1821], ["N", 0.3333, 0.1667, 0.1821], ["N", 0.5, 0.5, 0.1821], ["N", 0.6667, 0.8333, 0.1821], ["N", 0.5, 0.0, 0.1821], ["N", 0.6667, 0.3333, 0.1821], ["N", 0.8333, 0.6667, 0.1821], ["N", 0.8333, 0.1667, 0.1821], ["Ga", 0.0, 0.5, 0.2244], ["Ga", 0.1667, 0.8333, 0.2244], ["Ga", 0.0, 0.0, 0.2244], ["Ga", 0.1667, 0.3333, 0.2244], ["Ga", 0.3333, 0.6667, 0.2244], ["Ga", 0.3333, 0.1667, 0.2244], ["Ga", 0.5, 0.5, 0.2244], ["Ga", 0.6667, 0.8333, 0.2244], ["Ga", 0.5, 0.0, 0.2244], ["Ga", 0.6667, 0.3333, 0.2244], ["Ga", 0.8333, 0.6667, 0.2244], ["Ga", 0.8333, 0.1667, 0.2244], ["N", 0.1667, 0.6667, 0.2382], ["N", 0.3333, 1.0, 0.2382], ["N", 0.1667, 0.1667, 0.2382], ["N", 0.3333, 0.5, 0.2382], ["N", 0.5, 0.8333, 0.2382], ["N", 0.5, 0.3333, 0.2382], ["N", 0.6667, 0.6667, 0.2382], ["N", 0.8333, 1.0, 0.2382], ["N", 0.6667, 0.1667, 0.2382], ["N", 0.8333, 0.5, 0.2382], ["N", 0.0, 0.8333, 0.2382], ["N", 1.0, 0.3333, 0.2382], ["H", 0.3333, 1.0, 0.2602], ["H", 0.1667, 0.1667, 0.2602], ["H", 0.3333, 0.5, 0.2602], ["H", 0.5, 0.8333, 0.2602], ["H", 0.6667, 0.6667, 0.2602], ["H", 0.6667, 0.1667, 0.2602], ["H", 0.8333, 0.5, 0.2602], ["H", 0.0, 0.8333, 0.2602], ["H", 1.0, 0.3333, 0.2602], ["O", 0.9533, 0.0836, 0.6879], ["Hf", 0.8363, 0.3616, 0.6683], ["O", 0.8226, 0.3843, 0.7679], ["O", 0.8198, 0.1329, 0.8728], ["O", 0.26, 0.1038, 0.7014], ["O", 0.0291, 0.4466, 0.692], ["O", 0.9929, 0.866, 0.9104], ["O", 0.9885, 0.5049, 0.6435], ["O", 0.3077, 0.1127, 0.6465], ["O", 0.0096, 0.1241, 0.9125], ["O", 0.1147, 0.6796, 0.7197], ["O", 0.4281, 0.6806, 0.9053], ["O", 0.9768, 0.8587, 0.6993], ["Hf", 0.4473, 0.1315, 0.9377], ["O", 0.6018, 0.8265, 0.8589], ["Hf", 0.824, 0.839, 0.9349], ["O", 0.2711, 0.2517, 0.8756], ["Hf", 0.6096, 0.0992, 0.7279], ["Hf", 0.1687, 0.2999, 0.842], ["O", 0.9318, 0.8864, 0.7669], ["O", 0.5438, 0.2985, 0.912], ["O", 0.0698, 0.4122, 0.8586], ["O", 0.8984, 0.3228, 0.9084], ["O", 0.1424, 0.787, 0.6439], ["Hf", 0.155, 0.1422, 0.6714], ["Hf", 0.5589, 0.6296, 0.8757], ["Hf", 0.6486, 0.5209, 0.6761], ["O", 0.5135, 0.0029, 0.9592], ["O", 0.0111, 0.9911, 0.6427], ["O", 0.3508, 0.528, 0.8553], ["O", 0.4, 0.5528, 0.7937], ["Al", 0.0412, 0.1639, 0.9493], ["Al", 0.8832, 0.3185, 0.8686], ["O", 0.4627, 0.1665, 0.8618], ["O", 0.5858, 0.3035, 0.811], ["Al", 0.6542, 0.0115, 0.6596], ["O", 0.0355, 0.3961, 0.7479], ["O", 0.8042, 0.2508, 0.7094], ["Hf", 0.5468, 0.7708, 0.7149], ["O", 0.5076, 0.5429, 0.6447], ["Al", 0.0289, 0.4756, 0.925], ["O", 0.7929, 0.1767, 0.6466], ["Hf", 0.158, 0.6641, 0.671], ["O", 0.8866, 0.1715, 0.9567], ["Al", 0.2859, 0.8359, 0.7262], ["O", 0.546, 0.2258, 0.7496], ["O", 0.4028, 0.9239, 0.9071], ["Hf", 0.1174, 0.0535, 0.884], ["Hf", 0.733, 0.021, 0.8358], ["O", 0.0104, 0.509, 0.9597], ["Hf", 0.5223, 0.8516, 0.934], ["O", 0.7208, 0.9552, 0.9174], ["Hf", 0.4187, 0.273, 0.7227], ["O", 0.3699, 0.622, 0.7009], ["O", 0.5582, 0.0377, 0.8378], ["Hf", 0.0017, 0.2531, 0.7145], ["O", 0.6384, 0.501, 0.7784], ["O", 0.6957, 0.8905, 0.6446], ["O", 0.4982, 0.4985, 0.9632], ["O", 0.9875, 0.9927, 0.9624], ["Al", 0.6536, 0.346, 0.7761], ["O", 0.5131, 0.151, 0.6964], ["O", 0.1879, 0.3224, 0.9612], ["O", 0.1973, 0.3124, 0.6434], ["Hf", 0.3321, 0.4751, 0.6703], ["Hf", 0.3844, 0.9583, 0.8642], ["O", 0.9498, 0.1338, 0.75], ["Al", 0.4495, 0.3, 0.8809], ["O", 0.6573, 0.7495, 0.748], ["O", 0.8723, 0.6358, 0.7446], ["O", 0.3712, 0.6768, 0.9597], ["O", 0.1878, 0.9167, 0.8697], ["O", 0.1029, 0.6395, 0.9031], ["Hf", 0.7958, 0.9494, 0.7702], ["O", 0.319, 0.3094, 0.8147], ["O", 0.6093, 0.6498, 0.8307], ["Hf", 0.233, 0.5918, 0.8765], ["O", 0.3226, 0.3202, 0.7528], ["Hf", 0.0278, 0.8368, 0.7385], ["O", 0.4375, 0.3722, 0.6829], ["O", 0.6013, 0.482, 0.7212], ["O", 0.1103, 0.333, 0.8003], ["O", 0.1914, 0.3147, 0.6978], ["Hf", 0.5239, 0.4535, 0.816], ["Al", 0.6342, 0.2309, 0.8394], ["Hf", 0.9338, 0.493, 0.7297], ["O", 0.8077, 0.6873, 0.6474], ["O", 0.8141, 0.4961, 0.6942], ["O", 0.6444, 0.3405, 0.9604], ["O", 0.6788, 0.3785, 0.6469], ["Al", 0.6971, 0.6078, 0.7476], ["O", 0.3251, 0.7567, 0.8477], ["Al", 0.2719, 0.3779, 0.7826], ["O", 0.6566, 0.8186, 0.9616], ["Hf", 0.474, 0.7184, 0.8211], ["O", 0.6688, 0.7144, 0.6907], ["O", 0.878, 0.0656, 0.8047], ["Hf", 0.1579, 0.8394, 0.9173], ["Hf", 0.6285, 0.4853, 0.9356], ["O", 0.3515, 0.1754, 0.9652], ["O", 0.7035, 0.6742, 0.9081], ["O", 0.7958, 0.2288, 0.8208], ["Hf", 0.8509, 0.867, 0.6705], ["O", 0.3047, 0.8665, 0.6883], ["O", 0.1762, 0.4605, 0.9136], ["Hf", 0.3404, 0.5012, 0.9375], ["O", 0.4587, 0.8789, 0.7361], ["O", 0.2843, 0.6179, 0.6466], ["Al", 0.3799, 0.0383, 0.6718], ["O", 0.1833, 0.841, 0.9583], ["O", 0.2677, 0.0617, 0.9152], ["Al", 0.8513, 0.1387, 0.9114], ["O", 0.551, 0.4481, 0.8598], ["O", 0.718, 0.0935, 0.762], ["O", 0.4557, 0.463, 0.9095], ["O", 0.2242, 0.915, 0.7491], ["O", 0.6221, 0.873, 0.8002], ["O", 0.8014, 0.6667, 0.9585], ["O", 0.7531, 0.355, 0.8632], ["Hf", 0.909, 0.2572, 0.7817], ["O", 0.4997, 0.0067, 0.6466], ["O", 0.0401, 0.1021, 0.8506], ["O", 0.6439, 0.9672, 0.6965]]}, "definitions": "The barrier for holes is the channel's valence edge less the insulator's, and that for electrons is the insulator's conduction edge less the channel's. By our own rule, the glass's valence edge passes over one filled level for every 20 anions, which in oxides usually puts it 0.2 to 0.7 eV under the highest, and with nitrogen can put it further. Its conduction edge passes over up to as many empty levels that are spread over fewer than ten atoms.", "notes_on_the_results": {"known_limit": "Against 12 measured cases on GaN and SiC, ten of this method's conduction edges were within about 0.8 eV, as often high as low. MgO's was about 3 eV too low, and that of an oxide of Al and Ti 1.5 eV too high. So a change in the barrier for electrons between insulators was no better than predicting none. "}, "run_times": ["r²SCAN and HSE06 on the channel's crystal (4 atoms): 11 s on 16 vCPUs (Intel Xeon).", "melt, quench and vibrations of the glass with PET-MAD, 6 runs (114 atoms): 2,317 to 2,909 s each on 4 vCPUs (AMD EPYC).", "r²SCAN relaxation of the glass in the DFT code, 6 runs (114 atoms): 196 to 564 s each on 16 vCPUs (AMD EPYC, Intel Xeon).", "levels of the glass in the DFT code, once with HSE06 and twice with dielectric-dependent PBE0, 6 runs (114 atoms): 466 to 752 s each on 16 vCPUs (AMD EPYC).", "melt and quench of the insulator on the channel with PET-MAD, 10 runs (291 atoms): 1,087 to 5,585 s each on 16 vCPUs (AMD EPYC, Intel Xeon).", "r²SCAN relaxation of the stack in the DFT code, 10 runs (381 atoms): 429 to 1,017 s each on 16 vCPUs (AMD EPYC, Intel Xeon)."]}